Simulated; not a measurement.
{"guest": "Br", "face": "TiSi(210)", "about": "Br in place of Si, from the face inwards. That bears on whether it gathers at the face of a growing film of TiSi, or is buried in it. The face was cut from the crystal with a = 6.52, b = 3.63, c = 4.99 Å, with Si and Ti outermost.", "method": "Plane-wave PAW DFT in VASP 6.6.1, with its usual datasets at 450 eV. rev-vdW-DF2 made the structures, from the proposals of the learned potential PET-MAD. RPBE, BEEF-vdW and r²SCAN+rVV10 are single points on those, with all lengths scaled to each one's own lattice. The face is an ideal one, in a small cell with no other defect, and energies are electronic unless they say otherwise. The slab is Ti40Si40, 10.6 Å thick with its lowest 24 atoms held, in a cell of 0.97 nm² by 24 Å. Its k-mesh is 2×2 shifted for structures and 3×4 shifted for energies, which are extrapolated from a Gaussian smearing of 0.2 eV, and have a dipole correction. The slab's runs have no spin, and each state was tested for a magnet from one start in rev-vdW-DF2. Against rev-vdW-DF2's, lengths are +1.0% in RPBE, +0.1% in BEEF-vdW, -0.2% in r²SCAN+rVV10. The guest is counted from HBr less ½ H2, in the gas, and the atom that it replaces from solid Si, which needn't be in equilibrium with this compound.", "search": "One Si atom was replaced in each of 4 of its planes. At each site, PET-MAD relaxed 32 starts up to 1.5 Å off the site, and DFT the lowest one or two that stayed within 2.4 Å of it and left the other atoms on theirs. Any structure in which whole planes of the film had slid was set aside, even if lower, since these values are for the unfaulted film. The guest may be lower between the atoms, on top of the face, or where a neighbour has filled the site, none of which is sought here, and nor is any barrier.", "known_errors": ["Our check against measurements, mostly quoted ones, had only lone atoms in pure metals, with no halogen and only two on a lattice site. It added the interstitials' zero-point energies. For the deepest H's energy against the enthalpy of solution in the bulk, in 14 cases (H), rev-vdW-DF2 was off by a mean 0.11 eV (24% of their mean size), and by 21% in the changes between them, which met our mark. The first figure is 42% in RPBE, 52% in BEEF-vdW and 23% in r²SCAN+rVV10. For the face's state against the deepest, beside the enthalpy of segregation, in 15 cases (C, S, Si and H), rev-vdW-DF2 was off by a mean 0.29 eV (23% of their mean size), and by 56% in the changes between them, which missed our mark. The first figure is 25% in RPBE, 25% in BEEF-vdW and 30% in r²SCAN+rVV10. Those on a lattice site were off by 0.70 eV (50%) and 0.75 eV (79%), against measurements that we had marked beforehand as weak.", "In random samples, the differences between a case's states and tops moved by a mean 0.01 eV (1% of their mean size) and at most 0.10 eV, in 174 cases, with two more k-points each way in rev-vdW-DF2. Lone atoms' formation energies then moved by a mean 0.01 eV (1% of their mean size) and at most 0.14 eV, in 171 cases. The Bader charges' grid wasn't tested.", "Our DFT code, a second code with its own datasets, differed on the energies between states and tops by a mean 0.02 eV (1% of their mean size) and at most 0.14 eV, in 122 cases, and in r²SCAN+rVV10 by a mean 0.02 eV (1% of their mean size) and at most 0.15 eV, in 122 cases. It didn't repeat the formation energies.", "On lattice sites, a larger slab moved those differences in rev-vdW-DF2 by a mean 0.11 eV (13% of their mean size) and at most 0.53 eV, in 18 cases, and the formation energies by a mean 0.09 eV (5% of their mean size) and at most 0.59 eV, in 20 cases.", "Between the atoms, a larger slab moved those differences in rev-vdW-DF2 by a mean 0.08 eV (4% of their mean size) and at most 0.37 eV, in 9 cases, and the formation energies by a mean 0.05 eV (4% of their mean size) and at most 0.20 eV, in 9 cases.", "With three times the starts, on the same potential, 1 of 119 states and 1 of 15 tops were new or over 0.05 eV lower."], "sites": [{"site_under_the_outermost_atoms_Å": 0.0, "the_guest_lies": "beside or over the vacancy, rather than in it", "formation_energy_eV": {"rev-vdW-DF2": -0.6, "RPBE": -0.12, "BEEF-vdW": -0.49, "r²SCAN+rVV10": -0.56, "range": "0.48 eV, 108% of their mean size", "signs": "agree"}, "energy_over_that_at_5.0_Å_eV": {"rev-vdW-DF2": -3.47, "RPBE": -3.74, "BEEF-vdW": -3.88, "r²SCAN+rVV10": -3.83, "range": "0.41 eV, 11% of their mean size", "signs": "agree"}, "in_rev-vdW-DF2": {"move_off_the_site_Å": 1.41, "height_over_the_clean_face's_outermost_atoms_Å": 1.12, "nearest_neighbours_Å": {"Ti": [2.58, 2.74, 3.0]}, "bader_charge_e": -0.68, "largest_move_of_a_film_atom_Å": 0.14, "it_and_its_neighbours_Å": "Br 0.00 0.00 1.12; Ti 0.53 -1.60 -0.84; Ti -2.31 -0.20 -0.33; Ti 2.42 0.90 -0.39"}}, {"site_under_the_outermost_atoms_Å": 0.7, "the_guest_lies": "beside or over the vacancy, rather than in it", "formation_energy_eV": {"rev-vdW-DF2": 0.07, "RPBE": 0.65, "BEEF-vdW": 0.31, "r²SCAN+rVV10": 0.23, "range": "0.58 eV, 184% of their mean size", "signs": "agree"}, "energy_over_that_at_5.0_Å_eV": {"rev-vdW-DF2": -2.79, "RPBE": -2.97, "BEEF-vdW": -3.09, "r²SCAN+rVV10": -3.04, "range": "0.30 eV, 10% of their mean size", "signs": "agree"}, "in_rev-vdW-DF2": {"move_off_the_site_Å": 1.68, "height_over_the_clean_face's_outermost_atoms_Å": 0.91, "nearest_neighbours_Å": {"Ti": [2.62, 2.62, 2.92], "Si": [3.13]}, "bader_charge_e": -0.65, "largest_move_of_a_film_atom_Å": 0.17, "it_and_its_neighbours_Å": "Br 0.00 0.00 0.91; Ti 1.06 -1.97 -0.44; Ti 1.69 1.04 -0.81; Ti -1.21 2.30 -0.41; Si -2.94 0.36 -0.09"}}, {"site_under_the_outermost_atoms_Å": 3.4, "the_guest_lies": "in the site", "formation_energy_eV": {"rev-vdW-DF2": 2.71, "RPBE": 3.48, "BEEF-vdW": 3.25, "r²SCAN+rVV10": 3.1, "range": "0.77 eV, 25% of their mean size", "signs": "agree"}, "energy_over_that_at_5.0_Å_eV": {"rev-vdW-DF2": -0.16, "RPBE": -0.14, "BEEF-vdW": -0.15, "r²SCAN+rVV10": -0.17, "range": "0.03 eV, 19% of their mean size", "signs": "agree"}, "in_rev-vdW-DF2": {"move_off_the_site_Å": 0.65, "height_over_the_clean_face's_outermost_atoms_Å": -3.17, "nearest_neighbours_Å": {"Ti": [2.32, 2.47, 2.52, 2.53, 2.55]}, "bader_charge_e": -0.89, "largest_move_of_a_film_atom_Å": 0.42, "it_and_its_neighbours_Å": "Br 0.00 0.00 -3.17; Ti -0.50 2.15 -2.48; Ti 0.08 -0.71 -0.81; Ti -0.03 0.54 -5.63; Ti 2.49 0.48 -3.12; Ti -2.47 -0.65 -3.12"}}, {"site_under_the_outermost_atoms_Å": 5.0, "the_guest_lies": "in the site", "formation_energy_eV": {"rev-vdW-DF2": 2.86, "RPBE": 3.62, "BEEF-vdW": 3.4, "r²SCAN+rVV10": 3.27, "range": "0.76 eV, 23% of their mean size", "signs": "agree"}, "in_rev-vdW-DF2": {"move_off_the_site_Å": 0.48, "height_over_the_clean_face's_outermost_atoms_Å": -5.06, "nearest_neighbours_Å": {"Ti": [2.34, 2.54, 2.54, 2.55, 2.55], "Si": [2.83]}, "bader_charge_e": -0.87, "largest_move_of_a_film_atom_Å": 0.27, "it_and_its_neighbours_Å": "Br 0.00 0.00 -5.06; Ti -1.50 1.68 -5.70; Ti -1.94 -1.63 -5.14; Ti 1.91 1.68 -5.12; Ti -0.54 0.42 -2.60; Ti 0.46 -0.40 -7.54; Si 2.60 -0.93 -5.70"}}], "run_times": ["rev-vdW-DF2 single points on a crystal at several volumes in VASP, 2 runs (2 to 8 atoms): 395 to 549 s each on 16 vCPUs (AMD EPYC, Intel Xeon).", "RPBE single points on a crystal at several volumes in VASP, 2 runs (2 to 8 atoms): 23 to 211 s each on 16 vCPUs (AMD EPYC, Intel Xeon).", "BEEF-vdW single points on a crystal at several volumes in VASP, 2 runs (2 to 8 atoms): 395 to 566 s each on 16 vCPUs (AMD EPYC, Intel Xeon).", "r²SCAN+rVV10 single points on a crystal at several volumes in VASP, 2 runs (2 to 8 atoms): 367 to 863 s each on 16 vCPUs (AMD EPYC).", "a search with the learned potential PET-MAD, 5 runs (80 atoms): 48 to 83 s each on 16 vCPUs (AMD EPYC, Intel Xeon).", "rev-vdW-DF2 relaxation of a slab in VASP, with the learned potential PET-MAD choosing the steps, 6 runs (80 atoms): 650 to 1,719 s each on 16 vCPUs (AMD EPYC, Intel Xeon).", "rev-vdW-DF2 single point on a slab in VASP, with Bader's charges by critic2, 5 runs (80 atoms): 1,007 to 4,116 s each on 16 vCPUs (AMD EPYC, Intel Xeon).", "RPBE, BEEF-vdW and r²SCAN+rVV10 single points on a slab in VASP, 5 runs (80 atoms): 6,236 to 7,161 s each on 16 vCPUs (Intel Xeon).", "rev-vdW-DF2 test for spin in VASP, 5 runs (80 atoms): 1,394 to 6,174 s each on 16 vCPUs (AMD EPYC, Intel Xeon).", "rev-vdW-DF2 relaxation of a molecule, and its single points in four functionals, in VASP, 2 runs (2 atoms): 132 to 145 s each on 16 vCPUs (AMD EPYC)."]}